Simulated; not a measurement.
{"material": "amorphous SiO₂/largely crystalline HfO₂ with an oxide layer of 75% Al and 25% Ga", "family": "dipole layers between amorphous silica and largely crystalline hafnia", "design": {"dopant": "Ga", "codopant": "Al", "share": 75}, "added_cations_1e14_per_cm2": {"Al": 5.44, "Ga": 1.81}, "method": "Learned potentials made this structure. NEP89 quenched the two films, and PET-MAD relaxed them, and then, with every mass set to 25 u, melted the middle of the stack at 5000 K, held it at 3200 K for 4.5 ps, cooled it to 1400 K in 9 ps and then to 100 K, and relaxed it. r²SCAN at 500 eV (PAW, Γ point, dipole correction) then relaxed it for up to 12 steps, towards 0.12 eV/Å. Atoms tagged 0 stayed where the potentials put them, and those tagged 2 moved as one body. The undoped stacks' and crystalline oxides' values were calculated beforehand in the DFT code, with the same PAW files. A threshold shift is the vacuum step of a blank, which is the same stack with a layer of HfO₂, less this stack's.", "check_against_measurements": "This method missed its check: for six elements, differences between mean shifts were 0.32 V off, where 0.25 was allowed and predicting no change gives 0.44. That supports a large change's direction, and not its size. The other quantities are unchecked. Measured with Al alone, in other stacks: +40 mV for each 10¹⁴/cm² (Suarez-Segovia et al., IEEE Electron Device Letters), and +0.12 V for 0.56 nm of its oxide (Zheng et al., IEEE Transactions on Electron Devices, 2022). No measured shift was compared for Ga.", "limits": "There is no silicon channel, gate metal or fixed charge, and the layer was put at the interface by hand. The potentials have no explicit long-range electrostatics. PET-MAD's energies favour large dipoles more than r²SCAN's do, so it probably exaggerates differences between layers. The slab's free faces can set its gap. The melt's height is fixed by an assumed volume for each oxide, which the added thickness mostly repeats.", "note": "This is one small glass. Its step scatters from glass to glass by 0.6 to 1.2 V, depending on the layer, so only the mean of many is a prediction. A state's shares are as the DFT code divides it among the atoms, and another division would give other shares.", "zero_of_the_shifts": "The blank only adds HfO₂ to HfO₂, which should shift nothing, yet its vacuum step lies 0.26 ± 0.05 V from that of the stack with no layer, for an unknown cause. So the zero of these shifts is unsure by about that much, and those from the blank were mostly more negative than the measured ones.", "threshold_shift_of_all_cells_V": {"mean": 0.193, "standard_error": 0.076, "cells": 128, "mean_from_the_stack_with_no_layer": 0.458}, "r2SCAN": {"vacuum_step_hafnia_less_silica_eV": -1.465, "slab_gap_eV": 4.499, "highest_filled_state_shares": {"Si": 0.0, "O": 0.95, "Hf": 0.04, "Ga": 0.0, "Al": 0.0}, "lowest_empty_state_shares": {"Si": 0.0, "O": 0.4, "Hf": 0.59, "Ga": 0.0, "Al": 0.0}, "threshold_shift_V": -0.937, "largest_force_left_eV_per_angstrom": 0.123, "dopants": {"Al": {"effective_coordination_number": 4.07, "oxygen_bond_angstrom": 1.783, "share_of_its_oxygens_on_Si": 0.42, "share_of_its_oxygens_on_Hf": 0.47}, "Ga": {"effective_coordination_number": 4.4, "oxygen_bond_angstrom": 1.877, "share_of_its_oxygens_on_Si": 0.33, "share_of_its_oxygens_on_Hf": 0.56}}, "Si_O_Si_bridges": 42, "oxygens_on_one_Si": 12, "O_O_bonds": 0}, "structure_from_the_learned_potentials": {"cell_angstrom": [10.5, 10.5, 28.0], "elements": "Si O O O O O Si Si Si O O Si O O O O Si O Si O O Si Si O O O Si O O Si O O Si Si O Si O Si O O Si Si Si O O O O O Si O O O O O O O O O Si O O O Si O Si O Si O O O Si O Hf Hf Hf O O O O O O O O O O O O Hf Hf Hf O O Hf Hf Hf O Hf Hf O Hf Hf O O O O O Hf O O O Hf Hf O Hf O O O Hf O Hf O O O O O O O O Hf O O O O O O Hf Hf Hf O Hf O O O O Ga Ga Al O Al O Al O O O O O Al Al O O O O Al O", "tags": "11100010111010010101100000010100011110001100100101010010101101101001010122221122211221111112112221212121112211112111221221111222221221212221112211111111111111111111", "positions_angstrom": [[7.896, 5.468, 10.807], [9.088, 5.443, 9.718], [6.899, 1.609, 9.938], [1.648, 9.165, 5.511], [3.771, 7.743, 5.133], [7.476, 1.032, 5.774], [1.982, 2.99, 10.875], [8.667, 5.42, 8.187], [4.401, 6.702, 13.678], [0.552, 2.497, 11.528], [5.039, 3.063, 11.304], [5.131, 8.196, 5.92], [0.099, 10.41, 12.548], [7.151, 5.95, 8.067], [3.136, 3.356, 7.076], [6.555, 9.187, 12.365], [9.757, 3.975, 6.165], [7.145, 6.903, 10.948], [4.71, 3.02, 7.048], [2.847, 1.645, 10.66], [1.919, 3.933, 9.509], [0.182, 9.459, 6.127], [2.316, 7.725, 5.829], [6.136, 0.165, 7.796], [9.752, 8.157, 5.79], [8.655, 4.036, 7.353], [6.038, 0.501, 6.236], [1.337, 7.561, 11.47], [9.465, 2.635, 5.36], [8.56, 4.752, 13.643], [4.958, 1.707, 6.11], [1.26, 6.576, 5.41], [10.224, 6.617, 5.975], [2.86, 8.014, 11.22], [4.226, 0.589, 12.724], [6.002, 2.964, 9.983], [5.694, 7.422, 14.319], [5.891, 5.716, 7.078], [1.317, 1.88, 8.378], [0.708, 3.971, 6.882], [6.325, 0.152, 9.413], [4.271, 3.879, 12.473], [0.189, 0.71, 8.537], [9.818, 6.382, 7.546], [10.23, 0.508, 10.076], [0.458, 9.828, 7.703], [9.933, 0.17, 5.411], [6.9, 4.29, 10.243], [9.016, 1.282, 6.127], [8.291, 6.024, 14.512], [6.062, 6.858, 5.904], [4.872, 0.046, 10.122], [9.345, 1.273, 7.748], [4.539, 5.926, 7.97], [3.529, 7.495, 9.828], [2.402, 7.455, 7.439], [9.037, 8.485, 11.735], [9.585, 5.311, 5.236], [3.722, 0.386, 11.192], [2.699, 3.864, 12.062], [4.741, 8.423, 7.491], [2.712, 9.63, 11.154], [7.492, 8.501, 11.251], [5.104, 2.772, 8.593], [10.099, 1.159, 11.571], [5.697, 9.625, 5.414], [1.774, 3.389, 7.947], [8.791, 5.124, 12.111], [5.662, 4.224, 6.478], [4.84, 5.336, 12.84], [3.788, 7.325, 8.246], [7.262, 9.409, 9.888], [4.397, 4.452, 22.427], [7.897, 9.705, 22.445], [6.147, 1.788, 21.33], [7.897, 0.673, 21.053], [3.046, 4.225, 17.978], [9.796, 7.098, 16.327], [6.149, 8.411, 22.814], [4.398, 3.2, 20.842], [7.901, 8.454, 20.86], [4.39, 6.792, 17.414], [8.69, 1.498, 12.3], [6.145, 5.6, 22.86], [6.144, 0.354, 22.866], [0.605, 5.09, 17.998], [6.18, 1.802, 19.094], [4.209, 1.154, 14.595], [4.383, 2.856, 18.587], [4.285, 8.364, 18.763], [7.38, 7.446, 16.983], [4.397, 0.672, 21.045], [9.657, 0.698, 17.503], [2.666, 5.754, 16.628], [4.396, 9.707, 22.442], [0.897, 0.674, 21.046], [0.897, 4.454, 22.433], [7.746, 3.247, 18.762], [4.399, 8.452, 20.859], [0.852, 2.704, 15.116], [7.896, 4.452, 22.431], [8.266, 4.998, 17.898], [2.647, 0.357, 22.863], [7.962, 1.992, 17.229], [5.447, 10.102, 15.249], [1.755, 7.518, 16.984], [2.649, 7.042, 21.34], [9.644, 3.16, 22.806], [9.719, 9.899, 19.037], [2.637, 2.035, 19.236], [6.187, 5.878, 17.548], [1.138, 8.744, 18.712], [9.65, 8.413, 22.816], [7.85, 8.655, 18.669], [5.816, 4.692, 16.037], [0.588, 2.227, 17.028], [7.898, 5.928, 21.047], [9.646, 1.791, 21.334], [6.633, 1.832, 14.993], [9.648, 7.044, 21.341], [2.649, 5.601, 22.86], [4.522, 3.102, 13.93], [5.875, 9.656, 18.309], [9.542, 7.292, 19.073], [1.715, 4.339, 15.506], [2.648, 3.161, 22.798], [0.892, 3.2, 20.848], [9.648, 0.356, 22.867], [2.647, 1.79, 21.329], [7.896, 3.201, 20.845], [2.562, 7.283, 19.32], [9.647, 5.601, 22.86], [0.899, 5.925, 21.046], [2.816, 9.715, 18.59], [0.897, 8.451, 20.859], [6.35, 0.654, 16.979], [0.897, 9.707, 22.441], [6.148, 7.043, 21.339], [6.146, 3.159, 22.8], [1.111, 3.305, 18.688], [6.239, 7.269, 19.253], [9.699, 2.286, 19.146], [4.398, 5.926, 21.042], [2.647, 8.413, 22.813], [8.274, 2.09, 14.008], [0.642, 8.257, 15.785], [6.318, 9.023, 14.071], [4.635, 1.823, 16.783], [9.545, 9.975, 14.047], [2.279, 1.408, 14.724], [8.286, 7.432, 15.466], [3.764, 7.642, 12.507], [5.913, 4.29, 18.78], [8.097, 8.992, 14.579], [9.558, 0.986, 14.977], [8.066, 9.984, 17.102], [0.184, 8.576, 12.2], [9.681, 6.064, 17.796], [3.34, 6.345, 14.836], [0.189, 8.557, 14.064], [9.612, 3.597, 14.229], [7.243, 3.779, 13.609], [6.019, 3.53, 14.833], [0.482, 9.764, 16.831]]}, "structure_after_r2SCAN": {"cell_angstrom": [10.5, 10.5, 28.0], "elements": "Si O O O O O Si Si Si O O Si O O O O Si O Si O O Si Si O O O Si O O Si O O Si Si O Si O Si O O Si Si Si O O O O O Si O O O O O O O O O Si O O O Si O Si O Si O O O Si O Hf Hf Hf O O O O O O O O O O O O Hf Hf Hf O O Hf Hf Hf O Hf Hf O Hf Hf O O O O O Hf O O O Hf Hf O Hf O O O Hf O Hf O O O O O O O O Hf O O O O O O Hf Hf Hf O Hf O O O O Ga Ga Al O Al O Al O O O O O Al Al O O O O Al O", "tags": "11100010111010010101100000010100011110001100100101010010101101101001010122221122211221111112112221212121112211112111221221111222221221212221112211111111111111111111", "positions_angstrom": [[7.885, 5.408, 10.796], [9.082, 5.371, 9.716], [6.851, 1.58, 9.979], [1.648, 9.165, 5.511], [3.771, 7.743, 5.133], [7.476, 1.032, 5.774], [1.86, 2.916, 10.842], [8.667, 5.42, 8.187], [4.219, 6.534, 13.588], [0.402, 2.435, 11.465], [4.908, 2.995, 11.229], [5.131, 8.196, 5.92], [0.275, 10.318, 12.436], [7.151, 5.95, 8.067], [3.136, 3.356, 7.076], [6.364, 9.073, 12.293], [9.757, 3.975, 6.165], [7.247, 6.897, 10.936], [4.71, 3.02, 7.048], [2.708, 1.559, 10.641], [1.871, 3.915, 9.513], [0.182, 9.459, 6.127], [2.316, 7.725, 5.829], [6.136, 0.165, 7.796], [9.752, 8.157, 5.79], [8.655, 4.036, 7.353], [6.038, 0.501, 6.236], [1.237, 7.466, 11.25], [9.465, 2.635, 5.36], [8.42, 4.49, 13.572], [4.958, 1.707, 6.11], [1.26, 6.576, 5.41], [10.224, 6.617, 5.975], [2.778, 7.927, 11.136], [4.184, 0.438, 12.604], [5.954, 2.938, 9.991], [5.521, 7.218, 14.233], [5.891, 5.716, 7.078], [1.317, 1.88, 8.378], [0.708, 3.971, 6.882], [6.276, 0.144, 9.405], [4.124, 3.75, 12.418], [0.189, 0.71, 8.537], [9.818, 6.382, 7.546], [10.199, 0.406, 10.028], [0.458, 9.828, 7.703], [9.933, 0.17, 5.411], [6.833, 4.277, 10.258], [9.016, 1.282, 6.127], [8.031, 5.69, 14.494], [6.062, 6.858, 5.904], [4.785, 0.028, 10.015], [9.345, 1.273, 7.748], [4.539, 5.926, 7.97], [3.567, 7.416, 9.823], [2.402, 7.455, 7.439], [8.942, 8.704, 11.852], [9.585, 5.311, 5.236], [3.631, 0.302, 11.102], [2.546, 3.755, 12.059], [4.741, 8.423, 7.491], [2.639, 9.534, 11.024], [7.418, 8.507, 11.236], [5.104, 2.772, 8.593], [10.107, 1.0, 11.532], [5.697, 9.625, 5.414], [1.774, 3.389, 7.947], [8.74, 4.994, 12.097], [5.662, 4.224, 6.478], [4.705, 5.209, 12.728], [3.788, 7.325, 8.246], [7.215, 9.396, 9.872], [4.302, 4.153, 22.144], [7.802, 9.406, 22.163], [6.052, 1.489, 21.048], [7.802, 0.374, 20.77], [2.938, 4.01, 17.822], [9.715, 6.885, 16.053], [6.053, 8.111, 22.532], [4.303, 2.9, 20.56], [7.806, 8.155, 20.577], [4.296, 6.515, 17.158], [8.666, 1.074, 12.311], [6.05, 5.3, 22.577], [6.048, 0.054, 22.584], [0.539, 4.864, 17.687], [6.089, 1.537, 18.811], [4.079, 0.934, 14.493], [4.287, 2.651, 18.354], [4.184, 8.089, 18.498], [7.298, 7.207, 16.776], [4.302, 0.373, 20.762], [9.551, 0.445, 17.223], [2.51, 5.539, 16.496], [4.301, 9.407, 22.16], [0.801, 0.374, 20.763], [0.802, 4.154, 22.15], [7.674, 3.006, 18.486], [4.304, 8.152, 20.576], [0.784, 2.468, 14.892], [7.8, 4.153, 22.148], [8.202, 4.741, 17.622], [2.552, 0.057, 22.58], [7.858, 1.78, 16.946], [5.252, 9.856, 15.162], [1.651, 7.346, 16.724], [2.553, 6.743, 21.057], [9.548, 2.861, 22.523], [9.606, 9.631, 18.779], [2.538, 1.78, 18.958], [6.106, 5.625, 17.307], [1.039, 8.503, 18.453], [9.555, 8.113, 22.533], [7.757, 8.406, 18.426], [5.682, 4.391, 15.858], [0.483, 1.989, 16.781], [7.802, 5.628, 20.764], [9.551, 1.492, 21.052], [6.478, 1.549, 14.808], [9.553, 6.744, 21.058], [2.554, 5.302, 22.578], [4.377, 2.908, 13.815], [5.786, 9.386, 18.13], [9.463, 7.009, 18.806], [1.709, 4.029, 15.335], [2.553, 2.861, 22.515], [0.797, 2.901, 20.566], [9.553, 0.056, 22.584], [2.552, 1.49, 21.046], [7.801, 2.901, 20.563], [2.466, 6.974, 19.024], [9.552, 5.301, 22.578], [0.803, 5.626, 20.764], [2.732, 9.449, 18.384], [0.802, 8.152, 20.576], [6.229, 0.424, 16.846], [0.802, 9.408, 22.159], [6.052, 6.744, 21.056], [6.051, 2.859, 22.517], [1.029, 3.054, 18.423], [6.131, 6.982, 18.996], [9.599, 2.021, 18.879], [4.303, 5.626, 20.759], [2.552, 8.114, 22.53], [8.163, 1.817, 13.963], [0.533, 8.098, 15.528], [6.127, 8.815, 13.993], [4.513, 1.614, 16.577], [9.246, 9.751, 13.643], [2.157, 1.123, 14.535], [8.176, 7.205, 15.258], [3.591, 7.546, 12.47], [5.851, 4.05, 18.56], [7.9, 8.738, 14.406], [9.394, 0.64, 14.823], [7.93, 9.761, 16.89], [0.204, 8.538, 12.06], [9.598, 5.824, 17.499], [3.115, 6.152, 14.676], [-0.0, 8.377, 13.844], [9.477, 3.339, 14.138], [7.139, 3.481, 13.424], [5.902, 3.25, 14.654], [0.424, 9.563, 16.622]]}, "run_times": ["melt and quench of 2 cells with the learned potential PET-MAD, 64 runs (164 atoms): 2,020 to 6,448 s each on 4 vCPUs (AMD EPYC, Intel Xeon).", "r²SCAN relaxation, 128 runs (164 atoms): 102 to 666 s each on 16 vCPUs (AMD EPYC, Intel Xeon).", "HSE06 single point, 4 runs (164 atoms): 408 to 1,128 s each on 16 vCPUs (AMD EPYC, Intel Xeon)."]}